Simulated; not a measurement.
{"formula": "V3Ga", "space_group": "Pm-3n", "property": "sound speeds, the Debye temperature, and rough estimates of the thermal conductivity", "method": {"name": "Christoffel's equation for sound, starting from the crystal as relaxed in PBE", "program": "dft", "in_general": "The elastic constants, from strained cells in the ground state's own method, give the speeds and the Debye temperature. Cahill's model gives the conductivity of a glass, and Slack's formula a rough one for the crystal, with no scattering calculated and the anharmonicity guessed from Poisson's ratio. In our test on 51 measured crystals, with r²SCAN's elastic constants, Slack's was typically off by a factor of 2.6, either way. The ground state's own program gives the stresses. Our own scripts fit the elastic constants to them, and apply the published formulas."}, "values": {"longitudinal_sound_speed_of_a_polycrystal_in_km/s": null, "shear_sound_speed_of_a_polycrystal_in_km/s": null, "Debye_mean_of_the_sound_speeds_in_km/s": null, "highest_sound_speed_in_any_direction_in_km/s": null, "lowest_sound_speed_in_any_direction_in_km/s": null, "acoustic_impedance_of_a_polycrystal_in_MRayl": null, "Debye_temperature_from_the_elastic_constants_in_K": null, "least_lattice_thermal_conductivity_at_300_K_by_Cahill's_model_in_W/(m_K)": null, "lattice_thermal_conductivity_at_300_K_by_Slack's_formula_in_W/(m_K)": null}, "structure": {"cell": {"a": 4.784}, "sites": [["V", "6c", 0.25, 0, 0.5], ["Ga", "2a", 0, 0, 0]], "relaxed_in": "PBE", "starting_structure": "a calculated one from the Materials Project"}, "notes_on_the_results": {"notes": ["Sound, from the elastic constants by the DFT code's PBE: not settled. A strained cell lies 0.7 meV per atom higher than it would if its stress were linear in the strain, so the stresses give no reliable elastic constants. That can happen where a strain lets an open shell's orbitals or spins settle into another state, or where the crystal is near an instability."]}, "run_times": {"this_calculation": ["PBE relaxation in a fixed cell for the elastic constants, 3 runs (8 atoms, 14×14×14 k-mesh, spin-polarised): from 8 s (1 step) to 3.6 min (7 steps) on 16 vCPUs (AMD EPYC), summing to 5.7 min."]}}